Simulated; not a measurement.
{"formula": "Ti6RuRh5", "space_group": "Immm", "property": "optical response and colour of a metal", "method": {"name": "r²SCAN", "program": "dft", "known_error": "In our tests on 21 metals, its reflectance near 633 nm missed the measured one by 4 percentage points in the median, but by 19 to 28 in copper, TiN and AuAl₂, and in an earlier test by 38 in VN."}, "notes": ["The spectrum is that of independent particles, without local fields or spin–orbit coupling. The free electrons' damping isn't calculated, but taken as 0.1 eV. The transitions between bands are smeared by 0.1 eV, and their lifetimes, which would smooth peaks and dips, are left out.", "A reflectance is a flat surface's at normal incidence, and the colour is that of its mirror reflection in daylight. They and ε are means over polarisations. The film is free-standing and has that mean ε, and the sunlight is AM1.5G. The sphere is far smaller than the wavelength, and a value for a range is a mean over photon energy. The dip is the lowest clear local minimum from 390 to 750 nm, and its place is only rough.", "The lowest plasmon is taken as the first energy at which ε₁ rises through zero with an ε₂ under 2, or under 5 if that zero is sharp. The strongest peak of energy loss can lie far higher. Over 8 eV ε₁ often grazes zero, so the plasmon can be many eV wide, and another zero could have counted. Its energy hasn't been tested against measurement."], "values": {"unscreened_plasma_energy_of_free_electrons_eV": 3.41, "least_unscreened_plasma_energy_over_polarisations_eV": 3.28, "polarisation_of_plasmon_and_onset": "none, as they are those of the mean ε", "lowest_plasmon_eV": 10.9, "interband_onset_eV": null, "reflectance_percent": {"450 nm": 49, "550 nm": 45, "633 nm": 45, "650 nm": 45}, "permittivity_at_633_nm": {"ε1": 5.5, "ε2": 15}, "dip_in_reflectance": {"wavelength_nm": 580, "reflectance_percent": 44}, "interband_ε2": {"0.5 eV": 126, "0.75 eV": 49, "1 eV": 26, "1.25 eV": 21, "1.5 eV": 19, "2 eV": 15, "3 eV": 22, "5 eV": 13}, "colour_CIELAB": {"L*": 73, "a*": 1, "b*": -4, "C*": 4}, "sunlight_absorbed_by_an_opaque_piece_percent": 43, "daylight_through_a_10_nm_film_percent": 26, "width_of_hyperbolic_range_eV": 0.0, "absorption_of_a_small_sphere_in_water_um2_per_um3": {"400 to 700 nm": 9.8, "700 to 1350 nm": 6.7}, "mean_interband_ε2_from_800_to_2500_nm": 39}, "structure": {"cell": {"a": 4.392, "b": 6.011, "c": 13.377}, "sites": [["Ti", "4g", 0, 0.2529, 0], ["Ti", "8l", 0, 0.2463, 0.3369], ["Ru", "2b", 0, 0.5, 0.5], ["Rh", "2c", 0.5, 0.5, 0], ["Rh", "4i", 0, 0, 0.1631], ["Rh", "4j", 0.5, 0, 0.32]], "relaxed_in": "r²SCAN", "starting_structure": "a calculated one from the Alexandria database"}, "ground_state": {"method": "r²SCAN", "program": "dft", "energy_above_hull_meV_per_atom": 36, "magnetic_order": "none"}, "notes_on_the_results": {"notes": ["The free electrons' plasma energy is 3.41 eV (3.5 along a, 3.5 along b and 3.3 along c). The mean ε₁ first rises through zero at 1.61 eV, but with an ε₂ of 18 that is too damped to count as a plasmon. The lowest zero that is sharp, or has little loss, is the plasmon at 10.90 eV.", "Up to 8 eV, the mean ε₂ of the transitions between bands has a local peak of 26 at 3.8 eV. It is already over 1 at 0.3 eV, the lowest energy that is looked at, so no onset is given. A clear window, in which it stays under 1 just above the plasmon, is looked for only where the plasmon lies under 5 eV.", "At 633 nm, depending on the polarisation, it reflects 42% along a, 51% along b and 41% along c, a contrast of 10 points.", "The absorption of a small sphere of it in water has no strong, clear peak between 0.5 and 5 eV, but rises to 36 μm² per μm³ by 5 eV. The sphere's plasmon needs ε₁ near −3.5 and a small ε₂.", "From 1.29 eV to 1.66 eV, ε₁ is negative for one polarisation and positive for another. But to count as hyperbolic it has to be larger in size than ε₂ in both, and no such range is 0.05 eV wide. Within that stretch it comes nearest at 1.56 eV, where ε is −1.7 + 15i along a, 1.6 + 26i along b and −2.6 + 14i along c."]}, "run_times": {"this_property": ["r²SCAN single point with independent-particle optics (12 atoms, 320 k-points, 160-point k-mesh for the optics, 204 bands, k·p interpolation between the k-points): 5.2 min on 4 vCPUs (Intel Xeon)."]}}